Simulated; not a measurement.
{"formula": "TbNiSn", "space_group": "Pnma", "property": "plasma frequency and Fermi velocity", "method": {"name": "r²SCAN", "program": "Our DFT code and BoltzTraP2 26.3.1", "known_error": "In our tests on 28 metals, its plasma frequencies missed the measured ones by 13% in the median and were mostly too high, most of all in the magnets Fe and FeSn, at 1.7 and 2.6 times the measured."}, "notes": ["BoltzTraP2 interpolated the bands from 2565 irreducible k-points. The sums over the Fermi surface are at 300 K, without spin–orbit coupling. The plasma frequency is Drude's, unscreened. All electrons are taken to have one mean free path λ, which isn't calculated. Correlations that make electrons heavier are left out.", "The remaining notes are on the crystal's structure and ground state.", "Tb is calculated as trivalent, with its 4f electrons held in the core, so their moment and levels are left out. Its PAW file is pslibrary's, regenerated with an added f projector that was set by agreement with VASP.", "The ground state's values with spin–orbit coupling are our DFT code's without it, plus the changes that VASP finds in r²SCAN, since our DFT code can't add it with our PAW files that hold 4f electrons in the core."], "caution": "The crystal's structure or ground state is in some doubt; see the notes after the results.", "structure": {"cell": {"a": 7.164, "b": 4.457, "c": 7.628}, "sites": [["Tb", "4c", 0.0148, 0.25, 0.2019], ["Ni", "4c", 0.3017, 0.25, 0.915], ["Sn", "4c", 0.189, 0.25, 0.5873]], "relaxed_in": "r²SCAN", "starting_structure": "a calculated one from the Materials Project"}, "values": {"plasma_frequency_eV": 3.41, "rms_fermi_velocity_1e5_m_per_s": 3.98, "resistivity_times_mean_free_path_1e-16_ohm_m2": 17.9, "lowest_plasma_frequency_eV": 2.96, "highest_plasma_frequency_eV": 4.12, "resistivity_times_mean_free_path_along_best_axis_1e-16_ohm_m2": 11.8, "resistivity_times_mean_free_path_along_worst_axis_1e-16_ohm_m2": 25.0}, "ground_state": {"method": "r²SCAN", "program": "our DFT code", "energy_above_hull_meV_per_atom": 0, "magnetic_order_without_4f_moments": "none"}, "notes_on_the_results": {"notes": ["The plasma frequency is 4.12 eV along b, 3.03 along c and 2.96 along a, with a root mean square of 3.41. On their own k-mesh, these sums have 0.57 states per eV and atom at the Fermi level.", "The resistivity times λ is 11.8 × 10⁻¹⁶ Ω m² along b, 23.3 along a and 25.0 along c, with a harmonic mean of 17.9.", "The remaining notes are on the crystal's structure and ground state.", "Learned potentials relaxed some other structures of this formula and put them higher, and DFT didn't calculate them, so one may still be lower."]}, "run_times": {"this_property": ["Our DFT code, r²SCAN single point with band energies, 11 runs (12 atoms, 180 k-points): from 13 s (bands at 69 k-points) to 52 s (bands at 855 k-points) on 16 vCPUs (AMD EPYC), summing to 5.4 min.", "BoltzTraP2, band interpolation and Boltzmann transport, 5 runs (12 atoms, 6 bands): from 3 s (69 irreducible k-points) to 46 s (2,565 irreducible k-points) on 4 vCPUs (AMD EPYC), summing to 63 s.", "Together these used 91 vCPU-minutes."]}}